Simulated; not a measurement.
{"formula": "LiSn2IBr4", "space_group": "C2/m", "property": "spin–orbit splittings at the band edges", "method": {"name": "r²SCAN with spin–orbit coupling", "program": "dft", "known_error": "In our tests on 11 semiconductors with no atom heavier than tellurium, r²SCAN's split-off energies were typically 5% under the measured ones (in Carrier and Wei, arXiv:cond-mat/0403409), while its gaps are usually too narrow, and its spin splittings have had only one test against measurement (Sakano et al., arXiv:1205.3005)."}, "notes": ["The bands, and so the gap, were made self-consistent with spin–orbit coupling, with no atom moved.", "The crystal has an inversion, which with time reversal keeps every level twofold, so no band's spins are split.", "Coordinates of k are in the reciprocal axes of the conventional cell.", "The remaining notes are on the crystal's structure and ground state.", "The gap of a halide in r²SCAN+rVV10 is typically 25 to 35% too narrow, by our tests.", "With spin–orbit coupling a gap in r²SCAN+rVV10 is usually too narrow, so it needn't be nearer the real one than the gap without."], "structure": {"cell": {"a": 13.047, "b": 4.101, "c": 9.707, "beta": 115.92}, "sites": [["Li", "2a", 0, 0, 0], ["Sn", "4i", 0.192, 0, 0.744], ["I", "2d", 0, 0.5, 0.5], ["Br", "4i", 0.1646, 0, 0.2925], ["Br", "4i", 0.3826, 0, 0.0586]], "relaxed_in": "r²SCAN+rVV10", "starting_structure": "a calculated one from the Alexandria database"}, "values": {"r²SCAN_gap_without_the_coupling_eV": 2.62, "r²SCAN_gap_with_the_coupling_eV": 2.43, "valence_top_at": "zone-boundary point k = (1, 0, 0)", "conduction_bottom_at": "zone-boundary point k = (1, 0, 0)", "valence_spin_splitting_meV": 0, "valence_spin_splitting_coefficient_α_eV_Å": 0, "conduction_spin_splitting_meV": 0, "conduction_spin_splitting_coefficient_α_eV_Å": 0}, "ground_state": {"method": "r²SCAN+rVV10", "program": "dft", "energy_above_hull_meV_per_atom": 28, "magnetic_order": "none"}, "notes_on_the_results": {"notes": ["Without the coupling, neither edge is a threefold level that lies clear of the other bands, so no split-off energy is given."]}, "run_times": {"this_property": ["r²SCAN single point, 2 runs (8 atoms): 7 s (48 k-points) and 15 s (189 k-points) on 4 vCPUs (Intel Xeon).", "r²SCAN single point with band energies, 2 runs (8 atoms, 48 k-points): 11 s (bands at 57 k-points) and 18 s (bands at 91 k-points) on 4 vCPUs (Intel Xeon).", "r²SCAN+SOC single point with band energies (8 atoms, 48 k-points, with a search for the band edges over many further k-points): 17 s on 16 vCPUs (Intel Xeon).", "Together these used 7.9 vCPU-minutes."]}}